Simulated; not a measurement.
{"reaction": "[Zr(OH)₂(H₂O)₆]²⁺ + C₂H₅NO₂ ⇌ [Zr(C₂H₅NO₂)(OH)₂(H₂O)₄]²⁺ + 2 H₂O", "what": "Exchange of hydroxide, oxide or water for C₂H₅NO₂, to give Zr(IV) with 1 × glycinate, at a net charge of +2", "ligand": {"name": "glycinate", "as_a_neutral_molecule": "C₂H₅NO₂", "SMILES_without_its_movable_protons,_and_with_its_donors_numbered": "[NH2:1]CC([O-:2])=[O:3]"}, "about": "An equilibrium in water at 25 °C and infinite dilution, of the sort that decides what wet etches, cleans and polishes dissolve and keep in solution. A complex here has one central atom, and is given in its lowest form found, with whatever number of bound waters that has. Ions and ligands are crossed to fill series, so many of these species would really precipitate, polymerise or react further, or form too slowly to be seen, and none of that is considered.", "series": ["Exchange of hydroxide, oxide or water for C₂H₅NO₂, to give M(IV) with 1 × glycinate, at a net charge of +2", "Exchange of hydroxide, oxide or water for L, with a charge of 0, to give Zr(IV) with 1 × L, at a net charge of +2", "Exchange of hydroxide, oxide or water for C₂H₅NO₂, to give Zr(IV) with n × glycinate, at a net charge of +2", "Exchange of hydroxide, oxide or water for C₂H₅NO₂, to give Zr(IV) with 1 × glycinate, at a net charge of q"], "method": {"solvent": "There are two models of the water, both inside a continuum. The fuller one gives each solute 12 explicit outer waters, beyond any that are bound to its centre. The other has no outer waters. The continuum has no hydrogen bonds, and hydrates small or highly charged ions too weakly, so without outer waters a reaction that neutralises charge is often too favourable by many powers of ten.", "structures": "The learned potential OrbMol-v2, with a cheap continuum and corrections from DFT, searched the number of bound waters, the donors, the protons' places, the shape and the conformation. The lowest forms were then relaxed in B3LYP-D4 by PySCF, in C-PCM water with SMD's radii, with def2-SVP on H to F, def2-TZVP on heavier atoms (less the main groups' f functions), and diffuse functions on N, chalcogens and halogens. They were ranked by their free energy in ωB97M-V, the main method, less 8 kJ/mol for each bound water, which is our estimate of its gain from outer waters. The lowest was given outer waters, as were any close second and any likely form with one or two more bound waters, which may last only among outer ones. The lowest of those was then taken, by that method and the potential's vibrations, or by DFT's own where those were in doubt. It's used in every method. The model with no outer waters uses the form from which that cluster was begun, which needn't be its own lowest. Except under its clusters, a species is described below as it is with no outer waters.", "outer_waters": "The learned potential searched about 250 arrangements of the outer waters on that form, and B3LYP-D4 relaxed the whole of the likeliest cluster in which the solute keeps its protons and ligands. Its vibrations are from one-sided differences of DFT's forces, less the potential's estimate of their anharmonic error. A solute X has the chemical potential of X(H₂O)₁₂, less that of (H₂O)₁₂ at a twelfth of the liquid's concentration. One minimum so stands for the liquid's many arrangements. Bound waters may come off as it relaxes, which leaves more than 12 outer ones, and those further ones are subtracted at water's own chemical potential. The solute's conformation isn't searched again among the waters, so it may keep an inner hydrogen bond that they would really open. A free ligand, or an ion with only water's ligands, usually has the mean of two or three independent searches. Any CCSD(T) value with outer waters is ωB97M-V's, plus what CCSD(T) changes in the reaction without them, in which each proton is for this counted as H₃O⁺ less H₂O. There is none if a species has another form among the waters.", "free_energies": "All methods share the terms for nuclear motion: a rigid rotor with B3LYP-D4's unscaled harmonic vibrations, from differences of its forces, with Grimme's free-rotor entropy for modes under about 100 cm⁻¹. Small imaginary wavenumbers, which waters' nearly free turns often give, count as real. The terms include the spin's multiplicity and the symmetry number, which for a complex and its clusters is that of its donors on the nearest ideal polyhedron, halved if it's chiral and its ligand isn't. A linear complex has the whole molecule's, if that is larger. Other forms, conformers and orbital degeneracy aren't counted. Solutes are at 1 mol/L, and water is the pure liquid.", "stand_ins": "So it searched again, with a closed-shell element standing in for the centre, for the outer waters of [Zr(OH)₂(H₂O)₆]²⁺, and for the outer waters of [Zr(C₂H₅NO₂)(OH)₂(H₂O)₄]²⁺. DFT relaxed both results with the real element, and the second was taken if it was clearly lower or a new form.", "energies": "Final energies are single points by PySCF, in the def2-TZVPD basis with density fitting, in SMD's continuum of water at 25 °C, with SMD18's radii for Br and I and at least 2 Å for each metal. Elements past Kr have def2's scalar-relativistic core potentials, and there is no other relativity, no spin–orbit coupling and no counterpoise correction. The second continuum is C-PCM, with 1.2 times the van der Waals radii (1.32 Å for H, and at least 2.4 Å for metals) and no surface tensions. The values in a vacuum are on the same structures. There most ions with two or more negative charges don't bind their last electrons, which only the basis holds in. CCSD(T) is a composite estimate of its basis limit in a vacuum, with ωB97M-V's solvation energy added: Hartree–Fock in quadruple zeta, MP2's correlation extrapolated from triple and quadruple zeta (both by PySCF), and Psi4's DLPNO-CCSD(T) less its local MP2 in triple zeta, with its normal cut-offs, but for a tight one on pairs and looser ones on triples. The bases are jun-cc-pV(n+d)Z for H, B to F and Al to Cl, cc-pwCVnZ for the d block, and aug-cc-pwCVnZ less its highest diffuse shell for the heavier p block, with core potentials from Cu on. The d block's outer cores and the heavier p block's d shells are correlated, and other cores are frozen. On 14 small reactions of ours, the local approximation was 0.014 eV (0.6% of their mean size) from canonical CCSD(T) on average, and at most 0.04 eV (3%), and bound every complex a little too weakly. ", "water": "With outer waters, a water molecule's chemical potential is the step from (H₂O)₁₂ to (H₂O)₁₃, by the means of about 16 searches of each. Without them, it's that of one molecule in the continuum, at 55.34 mol/L.", "properties": "Charges, spins and Wiberg's bond orders are of ωB97M-V's orbitals in SMD, in intrinsic atomic orbitals that are built on the free atoms' Hartree–Fock orbitals. The frontier levels are that calculation's too, where the lowest empty one is often a diffuse state, and the dipole is about the centre of mass.", "tests": "Of 464 species that were searched again with twice the starts, 13 came out over 14 kJ/mol lower with outer waters, which is 2.5 powers of ten in a constant, and 13 as much higher. The largest fall was 25 kJ/mol. Of 925 searches of outer waters on ions that had several, 1 ended over 25 kJ/mol above their middle one, or the lower of two. Such a stray is left out, but wouldn't be noticed in a complex with a ligand, which nearly always has only one. In 189 reactions with no outer waters, ωB97M-V/def2-QZVPPD was 2.9 kJ/mol from the main method on average (4.2% of their free energies' mean size). In 189 reactions with no outer waters, ωB97M-V by Psi4 was 0.9 kJ/mol from the main method on average (1.3% of their free energies' mean size).", "runs": "The runs below include those on rival forms, whose warnings needn't apply to the forms that are used."}, "results": [{"model": "with 12 outer waters", "equation": "[Zr(OH)₂(H₂O)₆]²⁺ + C₂H₅NO₂ ⇌ [Zr(C₂H₅NO₂)(OH)₂(H₂O)₄]²⁺ + 2 H₂O", "known_error": "We found too few measured constants of this sort to check it. As a rough guide, this is the check of our binding constants. Against 553 binding constants that were measured, or follow from measured constants, ωB97M-V's values with 12 outer waters were 2.5 powers of ten off on average (50% of their mean size), with a mean error of +1.8.", "scatter": "Independent searches of one solute's outer waters scatter by about 6 kJ/mol, which here is a standard deviation of about 1.4 in the value.", "log₁₀ K of exchange": {"ωB97M-V": 0.6, "PBE0-D3(BJ)": 1.2, "r²SCAN-D4": 0.4, "CCSD(T)": 1.3}, "agreement": "The 4 methods agree in sign, and span 0.9. They share the structures and the model of the water, whose errors aren't in that spread."}, {"model": "with no outer waters", "equation": "[Zr(OH)₂(H₂O)₆]²⁺ + C₂H₅NO₂ ⇌ [Zr(C₂H₅NO₂)(OH)₂(H₂O)₄]²⁺ + 2 H₂O", "known_error": "We found too few measured constants of this sort to check it. As a rough guide, this is the check of our binding constants. Against 553 binding constants that were measured, or follow from measured constants, ωB97M-V's values with no outer waters were 9.3 powers of ten off on average (185% of their mean size), with a mean error of +9.3.", "log₁₀ K of exchange": {"ωB97M-V": 6.9, "PBE0-D3(BJ)": 6.7, "r²SCAN-D4": 6.6, "LC-ωPBE-D3(BJ)": 7.3, "CCSD(T)": 7.6}, "agreement": "The 5 methods agree in sign, and span 1.0, or 14% of ωB97M-V's value. They share the structures and the model of the water, whose errors aren't in that spread.", "in_another_continuum": {"ωB97M-V in C-PCM": 11.1}}], "free_energy's_parts_kJ_per_mol": {"ωB97M-V energy in a vacuum": -232.7, "ωB97M-V SMD solvation": 207.5, "B3LYP-D4 nuclear motion, with spin and symmetry": -14.0, "total with no outer waters": -39.2, "ωB97M-V change to the model with outer waters": 35.7, "total with 12 outer waters": -3.5}, "species": [{"species": "[Zr(OH)₂(H₂O)₆]²⁺", "spin": "singlet", "coordination_number": 8, "shape": "dodecahedral", "bonds_to_the_centre": [{"donor": "OH", "B3LYP-D4_lengths_Å": [1.996, 2.001], "ωB97M-V_bond_orders": [0.89, 0.87]}, {"donor": "H₂O", "B3LYP-D4_lengths_Å": [2.3, 2.323, 2.332, 2.338, 2.381, 2.392], "ωB97M-V_bond_orders": [0.33, 0.32, 0.32, 0.32, 0.28, 0.27]}], "ωB97M-V_charges_e": {"Zr": 1.77, "H₂O, on average": 0.18, "OH, on average": -0.44}, "most_positive_proton": {"on": "O", "ωB97M-V_charge_e": 0.444, "B3LYP-D4_bond_length_Å": 0.972}, "ωB97M-V_levels_eV": {"highest filled": -11.054, "lowest empty": 0.344}, "ωB97M-V_dipole_D": 14.17, "ωB97M-V_SMD_solvation_energy_kJ_per_mol": -979.8, "CCSD_T1_diagnostic": 0.0147, "B3LYP-D4_zero_point_energy_kJ_per_mol": 458.8, "symmetry_number": 1.0, "searched": {"relaxations by the learned potential": 264, "constitutions ranked by DFT": 17, "forms that DFT began to relax": 6}, "other_forms": [{"form": "[Zr(OH)₂(H₂O)₅]²⁺", "spin": "singlet", "shape": "pentagonal bipyramidal", "donors": {"H₂O": 5, "OH": 2}, "free_energy_above_it_with_no_outer_waters_kJ_per_mol": {"ωB97M-V": -6.2, "PBE0-D3(BJ)": -12.3, "r²SCAN-D4": -5.9, "LC-ωPBE-D3(BJ)": -12.0}}, {"form": "[Zr(OH)₂(H₂O)₄]²⁺", "spin": "singlet", "shape": "octahedral", "donors": {"H₂O": 4, "OH": 2}, "free_energy_above_it_with_no_outer_waters_kJ_per_mol": {"ωB97M-V": -8.0, "PBE0-D3(BJ)": -19.2, "r²SCAN-D4": -4.3, "LC-ωPBE-D3(BJ)": -20.5}}], "forms_compared_with_outer_waters": {"about": "Each is from its own search, and as DFT left it. Their free energies are by ωB97M-V and the learned potential's vibrations, and are unsure by about 10 kJ/mol. ", "forms": [{"form": "[Zr(OH)₂(H₂O)₆]²⁺", "spin": "singlet", "shape": "dodecahedral", "donors": {"H₂O": 6, "OH": 2}, "free_energy_kJ_per_mol": 0}, {"form": "[Zr(OH)₂(H₂O)₅]²⁺", "spin": "singlet", "shape": "capped trigonal prismatic", "donors": {"H₂O": 5, "OH": 2}, "free_energy_kJ_per_mol": 5}]}, "its_clusters_with_outer_waters": [{"hydrogen_bonds_given_to_the_outer_waters": 10, "hydrogen_bonds_taken_from_them": 3, "ωB97M-V_charge_on_them_e": 0.53, "B3LYP-D4_bonds_to_the_centre_Å": {"OH": [2.053, 2.084], "H₂O": [2.242, 2.257, 2.299, 2.326, 2.329, 2.366]}, "ωB97M-V_chemical_potential_less_that_with_no_outer_waters_kJ_per_mol": -45.2}, {"hydrogen_bonds_given_to_the_outer_waters": 12, "hydrogen_bonds_taken_from_them": 3, "ωB97M-V_charge_on_them_e": 0.61, "B3LYP-D4_bonds_to_the_centre_Å": {"OH": [2.061, 2.082], "H₂O": [2.25, 2.255, 2.301, 2.322, 2.337, 2.343]}, "ωB97M-V_chemical_potential_less_that_with_no_outer_waters_kJ_per_mol": -49.7}]}, {"species": "C₂H₅NO₂", "spin": "singlet", "the_ligands'_movable_protons_are_on": {"amine N": 1}, "most_positive_proton": {"on": "N", "ωB97M-V_charge_e": 0.39, "B3LYP-D4_bond_length_Å": 1.029}, "ωB97M-V_most_negative_donor's_charge_e": -0.76, "ωB97M-V_levels_eV": {"highest filled": -9.966, "lowest empty": 1.012}, "ωB97M-V_dipole_D": 15.44, "ωB97M-V_SMD_solvation_energy_kJ_per_mol": -195.6, "CCSD_T1_diagnostic": 0.016, "B3LYP-D4_zero_point_energy_kJ_per_mol": 213.5, "symmetry_number": 1, "searched": {"relaxations by the learned potential": 264, "constitutions ranked by DFT": 4, "forms that DFT began to relax": 11}, "its_clusters_with_outer_waters": [{"hydrogen_bonds_given_to_the_outer_waters": 3, "hydrogen_bonds_taken_from_them": 3, "ωB97M-V_charge_on_them_e": -0.06, "ωB97M-V_chemical_potential_less_that_with_no_outer_waters_kJ_per_mol": -8.4}, {"hydrogen_bonds_given_to_the_outer_waters": 2, "hydrogen_bonds_taken_from_them": 3, "ωB97M-V_charge_on_them_e": -0.11, "ωB97M-V_chemical_potential_less_that_with_no_outer_waters_kJ_per_mol": -5.4}, {"hydrogen_bonds_given_to_the_outer_waters": 3, "hydrogen_bonds_taken_from_them": 5, "ωB97M-V_charge_on_them_e": -0.12, "ωB97M-V_chemical_potential_less_that_with_no_outer_waters_kJ_per_mol": -6.4}]}, {"species": "[Zr(C₂H₅NO₂)(OH)₂(H₂O)₄]²⁺", "spin": "singlet", "coordination_number": 8, "shape": "distorted dodecahedral", "bonds_to_the_centre": [{"donor": "carboxyl O of C₂H₅NO₂", "B3LYP-D4_lengths_Å": [2.284, 2.442], "ωB97M-V_bond_orders": [0.34, 0.24]}, {"donor": "OH", "B3LYP-D4_lengths_Å": [1.996, 2.009], "ωB97M-V_bond_orders": [0.88, 0.85]}, {"donor": "H₂O", "B3LYP-D4_lengths_Å": [2.313, 2.314, 2.317, 2.37], "ωB97M-V_bond_orders": [0.32, 0.33, 0.33, 0.29]}], "ωB97M-V_charges_e": {"Zr": 1.75, "C₂H₅NO₂": 0.39, "H₂O, on average": 0.19, "OH, on average": -0.45}, "the_ligands'_movable_protons_are_on": {"amine N": 1}, "most_positive_proton": {"on": "O", "ωB97M-V_charge_e": 0.44, "B3LYP-D4_bond_length_Å": 0.971}, "ωB97M-V_levels_eV": {"highest filled": -10.902, "lowest empty": 0.426}, "ωB97M-V_dipole_D": 17.92, "ωB97M-V_SMD_solvation_energy_kJ_per_mol": -906.3, "CCSD_T1_diagnostic": 0.0152, "B3LYP-D4_zero_point_energy_kJ_per_mol": 546.8, "symmetry_number": 0.5, "searched": {"relaxations by the learned potential": 352, "constitutions ranked by DFT": 64, "forms that DFT began to relax": 12}, "other_forms": [{"form": "[Zr(C₂H₅NO₂)(OH)₂(H₂O)₅]²⁺", "spin": "singlet", "shape": "dodecahedral", "donors": {"carboxyl O of C₂H₅NO₂": 1, "OH": 2, "H₂O": 5}, "the_ligands'_movable_protons_are_on": {"amine N": 1}, "free_energy_above_it_with_no_outer_waters_kJ_per_mol": {"ωB97M-V": 17.2, "PBE0-D3(BJ)": 14.0, "r²SCAN-D4": 14.7, "LC-ωPBE-D3(BJ)": 18.6}}, {"form": "[Zr(C₂H₅NO₂)(OH)₂(H₂O)₃]²⁺", "spin": "singlet", "shape": "octahedral", "donors": {"carboxyl O of C₂H₅NO₂": 1, "H₂O": 3, "OH": 2}, "the_ligands'_movable_protons_are_on": {"amine N": 1}, "free_energy_above_it_with_no_outer_waters_kJ_per_mol": {"ωB97M-V": 5.6, "PBE0-D3(BJ)": -9.9, "r²SCAN-D4": 7.0, "LC-ωPBE-D3(BJ)": -6.4}}], "B3LYP-D4_harmonic_wavenumbers_cm⁻¹": "50 64 70 88 104 122 130 139 150 160 170 174 182 195 205 212 217 227 232 236 247 251 275 290 299 306 317 324 396 414 420 441 490 534 545 570 589 593 605 617 633 652 696 893 930 1048 1107 1107 1329 1358 1409 1494 1523 1545 1570 1574 1578 1582 1587 1597 3106 3172 3407 3485 3491 3737 3742 3744 3745 3813 3816 3820 3822 3825 3827", "B3LYP-D4_atoms_Å": "Zr 0.000 0.000 0.000; N 2.787 -1.202 4.014; C 3.144 -1.180 2.575; C 1.980 -0.727 1.727; O 2.136 -0.658 0.468; O 0.875 -0.424 2.240; H 3.591 -1.502 4.583; H 2.011 -1.851 4.206; H 3.992 -0.498 2.429; H 3.450 -2.190 2.270; O 0.675 1.984 0.977; O 0.502 -1.313 -1.838; O -1.318 0.939 -1.168; O 1.461 1.113 -1.499; O -1.704 0.518 1.482; O -0.795 -1.816 0.322; H -1.143 1.289 -2.053; H -1.270 -2.003 1.144; H 0.584 2.790 0.442; H -1.516 0.350 2.421; H -0.152 -2.002 -2.039; H 2.381 1.201 -1.201; H 0.333 2.202 1.860; H -2.038 1.429 1.435; H 2.499 -0.272 4.351; H 1.184 1.999 -1.784; H 0.691 -0.847 -2.669", "forms_compared_with_outer_waters": {"about": "Each is from its own search, and as DFT left it. Their free energies are by ωB97M-V and the learned potential's vibrations, and are unsure by about 10 kJ/mol. ", "forms": [{"form": "[Zr(C₂H₅NO₂)(OH)₂(H₂O)₄]²⁺", "spin": "singlet", "shape": "dodecahedral", "donors": {"carboxyl O of C₂H₅NO₂": 2, "H₂O": 4, "OH": 2}, "the_ligands'_movable_protons_are_on": {"amine N": 1}, "free_energy_kJ_per_mol": 0}, {"form": "[Zr(C₂H₅NO₂)(OH)₂(H₂O)₅]²⁺", "spin": "singlet", "shape": "dodecahedral", "donors": {"carboxyl O of C₂H₅NO₂": 1, "OH": 2, "H₂O": 5}, "the_ligands'_movable_protons_are_on": {"amine N": 1}, "free_energy_kJ_per_mol": 4}]}, "its_clusters_with_outer_waters": [{"hydrogen_bonds_given_to_the_outer_waters": 12, "hydrogen_bonds_taken_from_them": 4, "ωB97M-V_charge_on_them_e": 0.52, "B3LYP-D4_bonds_to_the_centre_Å": {"carboxyl O of C₂H₅NO₂": [2.356, 2.417], "OH": [1.995, 2.046], "H₂O": [2.297, 2.306, 2.32, 2.333]}, "ωB97M-V_chemical_potential_less_that_with_no_outer_waters_kJ_per_mol": -36.5}], "the_first_cluster's_B3LYP-D4_atoms_Å": "Zr 0.000 0.000 0.000; N 3.256 -0.545 3.801; C 3.347 -1.073 2.427; C 2.146 -0.679 1.604; O 2.186 -0.808 0.345; O 1.097 -0.235 2.141; H 4.113 -0.801 4.349; H 2.424 -0.921 4.301; H 4.259 -0.695 1.950; H 3.404 -2.171 2.462; O 0.422 2.101 0.890; O 0.409 -1.273 -1.911; O -1.419 0.815 -1.142; O 1.428 1.097 -1.441; O -1.664 0.238 1.566; O -0.569 -1.917 0.435; H -1.217 1.419 -1.878; H -0.846 -2.118 1.348; H 0.509 2.874 0.269; H -1.629 -0.454 2.274; H 0.690 -2.206 -1.726; H 2.250 1.505 -1.057; H -0.197 2.407 1.599; H -1.759 1.103 2.027; H 3.178 0.484 3.771; H 0.986 1.764 -2.022; H 1.120 -0.856 -2.423; O 0.724 -1.430 5.038; H 0.675 -1.804 5.932; H 0.515 -0.475 5.133; O 3.255 4.545 -1.330; H 3.571 3.663 -1.019; H 3.788 5.193 -0.846; O -1.344 -1.894 3.206; H -0.642 -1.813 3.894; H -2.095 -2.327 3.638; O -0.148 2.825 -2.813; H 0.028 3.543 -2.158; H 0.078 3.187 -3.683; O 5.569 -1.348 5.164; H 5.451 -1.469 6.120; H 6.311 -0.727 5.086; O 3.741 2.036 -0.381; H 4.249 1.215 -0.578; H 3.591 2.039 0.593; O -1.351 2.597 2.867; H -0.812 2.284 3.633; H -1.810 3.408 3.133; O 0.800 -3.752 -0.895; H 0.293 -3.199 -0.236; H 1.683 -3.862 -0.510; O 0.403 1.249 4.426; H 1.148 1.789 4.731; H 0.715 0.835 3.591; O 2.960 2.123 2.299; H 2.040 2.169 1.963; H 3.136 2.998 2.675; O 0.647 4.293 -0.682; H 0.270 5.101 -0.301; H 1.603 4.492 -0.874; O 4.675 -0.528 -0.855; H 4.656 -0.762 -1.795; H 3.793 -0.787 -0.507"}], "run_times": ["a search by a learned potential (OrbMol-v2, with a cheap continuum), with single points by B3LYP-D4 in C-PCM water in PySCF, 4 runs (3 to 26 atoms): 18 to 331 s each on 8 vCPUs (AMD EPYC, Intel Xeon).", "relaxation of the likeliest forms by B3LYP-D4 in C-PCM water, in PySCF, 3 runs (20 to 27 atoms): 245 to 623 s each on 8 vCPUs (AMD EPYC, Intel Xeon).", "a search by a learned potential (OrbMol-v2, with a cheap continuum), with single points and forces by B3LYP-D4 in C-PCM water in PySCF, 3 runs (26 to 30 atoms): 395 to 1,498 s each on 8 vCPUs (AMD EPYC, Intel Xeon).", "relaxation of the likeliest forms by B3LYP-D4 in C-PCM water, in PySCF, 3 runs (3 to 10 atoms): 17 to 198 s each on 4 vCPUs (AMD EPYC).", "vibrations by B3LYP-D4 in C-PCM water, in PySCF, 2 runs (3 to 10 atoms): 5 to 87 s each on 4 vCPUs (AMD EPYC).", "def2-TZVPD single points in PySCF, in four functionals in SMD water, and in ωB97M-V also in C-PCM and a vacuum, 13 runs (3 to 27 atoms): 11 to 1,324 s each on 4 vCPUs (AMD EPYC, Intel Xeon).", "vibrations by B3LYP-D4 in C-PCM water, in PySCF, 7 runs (17 to 30 atoms): 236 to 1,140 s each on 16 vCPUs (AMD EPYC, Intel Xeon).", "a search of outer waters by a learned potential (OrbMol-v2, with a cheap continuum), 9 runs (46 to 66 atoms): 570 to 1,518 s each on 32 vCPUs (AMD EPYC, Intel Xeon).", "relaxation with outer waters by B3LYP-D4 in C-PCM water, in PySCF, 11 runs (46 to 59 atoms): 357 to 1,920 s each on 16 vCPUs (AMD EPYC, Intel Xeon).", "a search of outer waters by a learned potential (OrbMol-v2, with a cheap continuum), with a closed-shell stand-in for the centre, 6 runs (56 to 66 atoms): 1,024 to 2,581 s each on 32 vCPUs (AMD EPYC, Intel Xeon).", "def2-TZVPD single points in PySCF, in three functionals in SMD water, 4 runs (59 to 66 atoms): 894 to 1,325 s each on 32 vCPUs (AMD EPYC).", "def2-TZVPD single points in PySCF, in three functionals in SMD water, 5 runs (46 to 56 atoms): 569 to 1,164 s each on 16 vCPUs (AMD EPYC).", "vibrations with outer waters by B3LYP-D4 in C-PCM water, in PySCF, 12 runs (46 to 63 atoms): 1,447 to 4,223 s each on 32 vCPUs (AMD EPYC, Intel Xeon).", "relaxation of the likeliest forms by B3LYP-D4 in C-PCM water, in PySCF (30 atoms): 1,046 s on 16 vCPUs (Intel Xeon).", "def2-TZVPD single points in PySCF, in four functionals in SMD water, and in ωB97M-V also in C-PCM and a vacuum (30 atoms): 788 s on 8 vCPUs (Intel Xeon).", "relaxation with outer waters by B3LYP-D4 in C-PCM water, in PySCF, 4 runs (63 to 66 atoms): 700 to 2,030 s each on 32 vCPUs (AMD EPYC, Intel Xeon)."]}